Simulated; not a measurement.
{"property": "XPS core-level shifts at a defect", "host": "zinc-blende CdTe", "formula": "CdTe", "space_group": "F-43m", "defect": "Br on a site of Te next to a vacancy of Cd", "symbol": "Br_Te–v_Cd(-1)", "charge": -1, "series": ["Core-level shifts of Br in zinc-blende CdTe", "Core-level shifts of the host's atoms around a guest on a site of Te next to a vacancy of Cd in zinc-blende CdTe"], "method": "Every value is calculated by DFT, and not measured, in the plane-wave PAW program VASP 6.6.1. The cell has 216 sites, on a lattice from r²SCAN in our DFT code, with one mean-value k-point, a cutoff of 320 eV and the PAW files Br_GW, Cd and Te_GW. The start is the lowest state of this charge in an earlier search of many sites, shapes and spins, in r²SCAN and HSE06. Its relaxation is in the meta-GGA r²SCAN, as a closed shell. That state's bonds, charges and core levels are used to choose at most three atoms, within 5.5 Å of the defect. On that structure, r²SCAN, the screened hybrid HSE06 and the GGA PBEsol give each one's binding energy as the difference of two total energies (ΔSCF), without and with a whole core hole. Its electron leaves the cell, the valence electrons relax, and the atoms and the other core electrons are held. The hole has no spin, and there is no spin–orbit coupling. Such an energy holds a constant of the PAW file, so only its shift is given, from a reference in the same supercell. Our own code aligns each cell with the perfect one by its far atoms' core levels, and takes out the potential of a charged defect's images, as Kumagai and Oba's point charges (Phys. Rev. B 89, 195205) in the crystal's calculated static permittivity. Bader charges are from critic2, with the smooth valence density summed in the whole density's basins, so they can differ from all-electron ones. The warm-ups start from neutral atoms' density, which in a charged cell draws a harmless warning from VASP's mixer (BRMIX).", "definitions": "A positive shift is to a higher binding energy. It's that between two peaks of one sample, with one Fermi level, in the limit of few defects. A defect that moves the Fermi level also moves all the peaks together, which isn't counted. A charged defect's own potential is counted, with no screening by free carriers or by a nearby defect of the other sign. The initial-state part is from the Kohn–Sham core level in the ground state, and the screening part is the rest, which is negative where the electrons screen the hole better than at the reference. The final state is the one that an SCF with a closed shell reached, and there are no satellites, widths or intensities. Few atoms lie beside a dilute defect, so a shift doesn't show that its peak could be seen. A small v is a vacancy.", "lab_check": "This method missed its lab check, whose mark was a mean miss of 25%. On 36 shifts of a host's atom with one or two known bonds changed, r²SCAN's mean miss was 0.63 eV, or 56% of the measured shifts' mean size (59% in HSE06 and 52% in PBEsol). Of the 34 that were measured at 0.3 eV or more, it gave 33 the right sign and 1 almost no shift, but it gave the smaller shift of Si–H in silicon the wrong sign. All are lines of O, C, Si, Ge or As, so no metal's line was checked, and none was measured at a lone defect in a bulk crystal. They are of the same bond at a surface, at an interface or in a film, where its strain, screening and charge differ. Our shift was too large in 13 of the 14 where our defect was charged (mostly O–H), and too small in 15 of the 22 where it was neutral. On 6 shifts between two forms of a guest, mostly in heavily doped or implanted samples, r²SCAN's mean miss was 2.55 eV (89%), with every sign right. Most of that miss is from two shifts in SiO₂ between forms of opposite charge, which it made about 2.5 times too large.", "known_error": "In our tests in r²SCAN, a cell about twice as large moved 35 shifts at 16 charged defects by a mean 0.02 eV (1.5% of their mean size) and at most 0.08, and 12 shifts at 6 neutral ones by a mean 0.04 eV (6%) and at most 0.15, at a deep defect in silicon. A cutoff of 600 eV with harder PAW files for the light elements moved 20 shifts by a mean 0.01 eV (0.7%). Like atoms' core levels in the perfect cells differ by up to 0.04 eV, and mostly by under 0.01, so a shift of under 0.1 eV means little. Searching 61 defects again, with three times the random moves, found a lower state at 7 of their 183 stable charges (4%).", "lines": [{"line": "Br 3d", "atom": "Br1", "which": "the defect's own Br", "neighbours_in_r²SCAN": "3 Cd at 2.84 Å", "Bader_charge_in_r²SCAN_e": -0.59, "against": "the line of Br_Te(+1) in the same crystal", "shift_eV": {"r²SCAN": -0.7, "HSE06": -0.72, "PBEsol": -0.64}, "agreement_between_methods": "The three methods agree on the sign. They span 0.08 eV, or 12% of their mean size.", "parts_in_r²SCAN_eV": {"initial_state": -0.8, "screening": 0.1}, "alignment_and_images_included_in_r²SCAN_eV": -0.39, "reference_sites_in_r²SCAN": [{"neighbours": "4 Cd at 2.97 to 3.02 Å", "Bader_charge_e": -0.62}]}, {"line": "Cd 3d", "atom": "Cd5", "which": "the Cd whose bonds the defect changes most, or one of several such, which is on or near a site of its own, 2.8 Å from the nearest part of the defect", "neighbours_in_r²SCAN": "3 Te at 2.82 Å and 1 Br at 2.84 Å", "Bader_charge_in_r²SCAN_e": 0.67, "against": "the line of Cd in the perfect crystal", "shift_eV": {"r²SCAN": 0.05, "HSE06": 0.06, "PBEsol": 0.02}, "agreement_between_methods": "The three methods agree that it's within 0.1 eV of zero. They span 0.04 eV.", "parts_in_r²SCAN_eV": {"initial_state": -0.05, "screening": 0.1}, "alignment_and_images_included_in_r²SCAN_eV": -0.22, "reference_sites_in_r²SCAN": [{"neighbours": "4 Te at 2.84 Å", "Bader_charge_e": 0.6}]}, {"line": "Te 3d", "atom": "Te4", "which": "the Te whose bonds the defect changes most, or one of several such, which is on or near a site of its own, 2.5 Å from the nearest part of the defect", "neighbours_in_r²SCAN": "3 Cd at 2.77 to 2.79 Å", "Bader_charge_in_r²SCAN_e": -0.52, "against": "the line of Te in the perfect crystal", "shift_eV": {"r²SCAN": -0.73, "HSE06": -0.76, "PBEsol": -0.66}, "agreement_between_methods": "The three methods agree on the sign. They span 0.10 eV, or 14% of their mean size.", "parts_in_r²SCAN_eV": {"initial_state": -0.74, "screening": 0.01}, "alignment_and_images_included_in_r²SCAN_eV": -0.22, "reference_sites_in_r²SCAN": [{"neighbours": "4 Cd at 2.84 Å", "Bader_charge_e": -0.6}]}], "structure_in_r²SCAN": {"shape": "One Br lies 0.32 Å from a 4-fold site of Te, with 3 Cd at 2.84 Å. A 4-fold site of Cd is empty, 3.16 Å from the Br.", "largest_force_eV_per_Å": 0.02, "triplet_above_the_closed_shell_at_this_structure_and_k_point_eV": 1.61, "nearest_and_most_shifted_atoms": {"columns": "atom, x, y and z (Å from the defect's middle), Bader charge (e), and initial-state shift (eV; Br 3d, Cd 3d and Te 3d) from its own site in the perfect crystal, or for one of the defect's own atoms from its reference", "rows": ["Br1 -0.911 -0.912 0.912 -0.59 -0.80", "Te2 -0.543 2.373 -2.373 -0.52 -0.74", "Te3 2.374 -0.547 -2.377 -0.52 -0.74", "Te4 2.374 2.378 0.548 -0.52 -0.74", "Cd5 0.957 -2.427 2.426 +0.67 -0.05", "Cd6 -2.427 -2.426 -0.956 +0.67 -0.05", "Cd7 -2.430 0.958 2.426 +0.67 -0.05", "Te8 -0.748 -4.018 4.017 -0.60 -0.09", "Te9 -4.018 -0.748 4.017 -0.59 -0.09", "Te10 -4.018 -4.018 0.747 -0.59 -0.09", "Cd11 0.826 4.090 -4.090 +0.59 -0.42", "Cd12 4.090 0.827 -4.091 +0.58 -0.42", "Cd13 4.090 4.091 -0.826 +0.58 -0.42", "Cd14 -2.233 1.048 -4.127 +0.58 -0.38", "Cd15 -2.233 4.127 -1.048 +0.58 -0.38", "Cd16 4.127 -2.233 -1.049 +0.58 -0.38", "Cd17 1.048 4.130 2.235 +0.58 -0.38"]}, "references": {"Br_Te(+1)": "One Br lies on a 4-fold site of Te, with 4 Cd at 2.97 to 3.02 Å."}, "primitive_cell_Å": ["3.2787 -3.2787 0.0000", "-3.2787 0.0000 -3.2787", "3.2787 3.2787 0.0000"], "supercell_matrix": [[-3, -6, -3], [-3, 0, 3], [-3, 0, -3]], "nearest_image_Å": 19.7}, "run_times": ["r²SCAN relaxation in VASP, with core levels and a triplet's single point, 2 runs (215 to 216 atoms): 2,515 to 3,308 s each on 16 vCPUs (AMD EPYC).", "r²SCAN relaxation of the perfect cell in VASP, with core levels (216 atoms): 1,719 s on 16 vCPUs (AMD EPYC).", "r²SCAN single point in VASP, and its Bader charges in critic2, 3 runs (215 to 216 atoms): 1,366 to 2,111 s each on 16 vCPUs (AMD EPYC).", "r²SCAN single points without a core hole and with each, in VASP, from a semilocal warm-up, 4 runs (215 to 216 atoms): 1,744 to 4,265 s each on 16 vCPUs (Intel Xeon).", "HSE06 single point without a core hole, in VASP, from a semilocal warm-up, 3 runs (215 to 216 atoms): 5,432 to 6,094 s each on 16 vCPUs (AMD EPYC, Intel Xeon).", "HSE06 single point with a core hole, in VASP, from a semilocal warm-up, 6 runs (215 to 216 atoms): 4,512 to 8,454 s each on 16 vCPUs (AMD EPYC, Intel Xeon).", "PBEsol single points without a core hole and with each, in VASP, from a semilocal warm-up, 4 runs (215 to 216 atoms): 1,318 to 3,220 s each on 16 vCPUs (AMD EPYC, Intel Xeon).", "PBEsol single point without a core hole, in VASP, from a semilocal warm-up (216 atoms): 646 s on 16 vCPUs (Intel Xeon)."]}